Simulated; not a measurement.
{"formula": "CuGe2P3", "space_group": "Imm2", "property": "electric field gradients and quadrupole couplings", "method": {"name": "r²SCAN", "program": "dft", "known_error": "In our tests on 74 crystals, 83 quadrupole couplings of various elements lay typically 10% from the measured ones, and within 25% four times in five, though small ones can be far off."}, "notes": ["The gradients are for atoms at rest. Vzz is the tensor's principal value of largest size. A coupling is the size of eQVzz/h, for the isotope's tabulated quadrupole moment Q (Stone, IAEA, INDC(NDS)-0833, 2021). A site's number counts its element's sites in the structure's order."], "caution": "Some of these results are doubtful; see the notes after them.", "values": {"sites": {"Cu": {"Vzz_1e21_V_per_m2": 3.26, "asymmetry": 0.56, "Vzz_axis": "along b", "isotope": "63Cu", "quadrupole_coupling_size_MHz": 17.3, "highest_NQR_line_MHz": 9.1}, "Ge": {"Vzz_1e21_V_per_m2": -5.0, "asymmetry": 0.08, "isotope": "73Ge", "quadrupole_coupling_size_MHz": 23.7, "highest_NQR_line_MHz": 3.95}, "P1": {"Vzz_1e21_V_per_m2": -10.7, "asymmetry": 0.56}, "P2": {"Vzz_1e21_V_per_m2": -7.01, "asymmetry": 0.03}}}, "structure": {"cell": {"a": 3.784, "b": 11.306, "c": 5.366}, "sites": [["Cu", "2a", 0, 0, 0], ["Ge", "4d", 0, 0.3371, 0.0149], ["P", "2b", 0, 0.5, 0.2722], ["P", "4d", 0, 0.1613, 0.2476]], "relaxed_in": "r²SCAN", "starting_structure": "a calculated one from the Alexandria database"}, "ground_state": {"method": "r²SCAN", "program": "dft", "energy_above_hull_meV_per_atom": 5, "magnetic_order": "none"}, "notes_on_the_results": {"notes": ["By Löwdin's projections, Cu's d orbitals hold 9.71 electrons, and dxy + dx²−y² − (dxz + dyz)/2 − dz² is +0.02, with z along the axis of Vzz. These counts move charge from anions to cations, so they compare only between sites with like neighbours, and to about 0.03 electron. A positive imbalance makes Vzz more positive, but uneven p orbitals, which aren't counted, often outweigh it.", "At Ge, P1 and P2, a coarser mesh of k-points may change the gradient by up to a quarter, or by 0.04 × 10²¹ V/m² where it is small.", "The remaining notes are on the crystal's structure and ground state.", "The crystal lies 5 meV per atom above another structure of this formula, one from Alexandria in space group Cc.", "The ground state's bands, in r²SCAN, touch or overlap only slightly, and that functional can close a real gap."]}, "run_times": {"this_property": ["r²SCAN single point with electric field gradients (6 atoms, 3,645 k-points): 23 s on 16 vCPUs (AMD EPYC).", "r²SCAN single point with electric field gradients (6 atoms, 1,536 k-points): 30 s on 4 vCPUs (AMD EPYC).", "r²SCAN single point (6 atoms, 960 k-points): 28 s on 4 vCPUs (AMD EPYC).", "Together these used 10 vCPU-minutes."]}}